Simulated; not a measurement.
{"formula": "Li4MnRhO6", "space_group": "C2", "property": "relaxed structure and formation energy", "method": {"name": "r²SCAN+U (U = 1.7 eV on Mn)", "program": "dft", "known_error": "On oxides and halides with a U in our tests, it missed measured formation enthalpies by 0.03 eV per atom and volumes by 1% on average. Its competing phases and elements may have used any of our builds. Put on one zero, their energies agreed within 0.13 meV per atom in nine of ten, but about one magnetic run in fifty ended in another state."}, "notes": ["A learned potential took the relaxation's first steps, and DFT finished it. No distortion of lower symmetry was looked for, except any that an order of spins or orbitals brings, so the crystal may be unstable against one.", "The hull is built from a list of measured and predicted phases of these elements, in the same method. Most of those were relaxed by a learned potential and then loosely by DFT, which in a few left the potential's cell as it was.", "The energies of the metals with a U, and of O₂, F₂ and Cl₂, each have a shift that is fitted to measured formation enthalpies.", "A label such as Li1 counts that element's sites, in the structure's order.", "The formation energy is relative to bcc Li, Mn's fitted energy, fcc Rh and O₂'s fitted energy.", "Our list of phases has no other structure of this formula, so none was compared.", "Its gap is called direct or indirect in the zone of the magnetic cell, which is twice as large as the crystal's primitive cell and folds its bands.", "The calculation leaves out spin–orbit coupling, which is strong on Rh, and can change or remove the moments, and with them the order and any gap.", "r²SCAN+U can choose the wrong magnetic order, or give one to a crystal that really has none."], "caution": "Some of these results are doubtful; see the notes after them.", "values": {"formation_energy_eV_per_atom": -1.918, "energy_above_hull_meV_per_atom": 12, "band_gap_eV": 0.25, "gap_is_direct": true, "least_direct_gap_eV": 0.25, "density_g_per_cm3": 4.53, "volume_Å3_per_atom": 8.6, "magnetic_order": "antiferromagnetic", "kind_of_order_is_decided_in_this_method": true, "net_moment_μB_per_formula_unit": 0.0, "dimensions_of_bonding": 3, "is_polar": true, "nearest_neighbours_Å": {"Mn–O": 1.9, "Rh–O": 1.95, "Li–O": 2.04}, "neighbours": {"Li1, Li2 and Li3": "6 O at 2.04 to 2.22 Å [LiO₆ octahedron, angles 81 to 98°]", "Li4": "6 O (2 at 2.04, 2 at 2.09 and 2 at 2.10 Å) [LiO₆ octahedron, angles 82 to 95°]", "Mn": "6 O (2 at 1.90 and 4 at 1.92 Å) [MnO₆ octahedron]", "Rh": "6 O (2 at 1.95, 2 at 2.01 and 2 at 2.04 Å) [RhO₆ octahedron, angles 82 to 94°]", "O1, O2 and O3": "1 Mn at 1.90 to 1.92 Å, 1 Rh at 1.95 to 2.04 Å and 4 Li at 2.04 to 2.22 Å"}, "shortest_distances_of_other_pairs_Å": {"Li–Li": 2.76, "Li–Mn": 2.83, "Li–Rh": 2.88, "Mn–Rh": 2.88}, "lowest_mixture_of_other_formulas": [{"formula": "Li2MnO3", "space_group": "C2/m", "share_of_atoms": 0.5, "formation_energy_eV_per_atom": -2.198, "structure_is_from": "the Materials Project"}, {"formula": "Li2RhO3", "space_group": "C2/m", "share_of_atoms": 0.5, "formation_energy_eV_per_atom": -1.66, "structure_is_from": "the Materials Project"}], "energy_above_that_mixture_meV_per_atom": 12}, "structure": {"cell": {"a": 5.046, "b": 8.628, "c": 5.046, "beta": 110.08}, "sites": [["Li", "2a", 0, 0, 0], ["Li", "2a", 0, 0.3204, 0], ["Li", "2a", 0, 0.6662, 0], ["Li", "2b", 0, 0.1677, 0.5], ["Mn", "2b", 0, 0.4957, 0.5], ["Rh", "2b", 0, 0.8335, 0.5], ["O", "4c", 0.2264, 0.6579, 0.7297], ["O", "4c", 0.2375, 0.4885, 0.2738], ["O", "4c", 0.2403, 0.343, 0.7326]], "relaxed_in": "r²SCAN+U (U = 1.7 eV on Mn)", "before_relaxation": {"source": "a calculated one from the Open Quantum Materials Database", "space_group": "C2", "cell": {"a": 5.017, "b": 8.672, "c": 5.02, "beta": 109.76}, "sites": [["Li", "2a", 0, 0, 0], ["Li", "2a", 0, 0.3208, 0], ["Li", "2a", 0, 0.6603, 0], ["Li", "2b", 0, 0.1606, 0.5], ["Mn", "2b", 0, 0.4936, 0.5], ["Rh", "2b", 0, 0.8277, 0.5], ["O", "4c", 0.2312, 0.6543, 0.735], ["O", "4c", 0.2384, 0.4896, 0.2685], ["O", "4c", 0.2428, 0.3377, 0.7343]]}}, "notes_on_the_results": {"notes": ["Through their 6 O, Li1 to Li3 each share edges with 8 Li, 2 Mn and 2 Rh, and corners with 2 Li (Li–O–Li 171 to 173°), 2 Mn and 2 Rh. Through its 6 O, Li4 shares edges with 6 Li, 3 Mn and 3 Rh, and corners with 6 Li (Li–O–Li 171 to 173°). Through its 6 O, Mn shares edges with 9 Li and 3 Rh, and corners with 6 Li. Through its 6 O, Rh shares edges with 9 Li and 3 Mn, and corners with 6 Li.", "The relaxed crystal is itself among the listed phases, one from OQMD.", "Occupations of the d shells' natural orbitals, out of 1 for each spin, with U = 1.7 eV on Mn: Mn, majority 1.00, 0.99 × 2, 0.50 × 2 and minority 0.33, 0.31, 0.13, 0.12 × 2.", "The electrons with a U may settle in several states, and this is the lowest that a search found in this cell.", "The crystal has moments on Rh, which has no U, and in our tests on such compounds so narrow a gap in r²SCAN+U was typically a seventh of HSE06's."]}, "run_times": {"relaxation_and_ground_state": ["The learned potential PET-OMat, first guess at the structure, which DFT may not use (12 atoms): 9 s on 4 vCPUs (AMD EPYC).", "r²SCAN+U single point, 13 runs: from 9 s to 44 s (both of those: 24 atoms, 30 k-points, spin-polarised, light settings) on 4 vCPUs, summing to 5.3 min.", "r²SCAN+U single point, 27 runs (spin-polarised): from 6 s (12 atoms, 256 k-points, light settings) to 35 s (24 atoms, 500 k-points) on 16 vCPUs, summing to 5.9 min.", "r²SCAN+U search for the lowest filling of the orbitals, 2 runs (spin-polarised, light settings): 27 s (24 atoms, 12 k-points) and 33 s (12 atoms, 3×3×3 k-mesh) on 4 vCPUs.", "r²SCAN+U relaxation, 3 runs (spin-polarised): from 26 s (12 atoms, 448 k-points, 7 steps) to 48 s (24 atoms, 90 k-points, 8 steps) on 16 vCPUs, summing to 1.8 min.", "r²SCAN+U single point with band energies, 2 runs (24 atoms, 500 k-points, spin-polarised): 31 s (bands at 5 k-points) and 56 s (bands at 189 k-points) on 16 vCPUs (AMD EPYC).", "Together these used 2.9 vCPU-hours."]}}